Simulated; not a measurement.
{"formula": "NaLiMn2F6", "space_group": "R3", "property": "effective masses", "method": {"name": "r²SCAN+U without spin–orbit coupling or phonons, as the bare bands' conductivity masses, averaged over each edge's carriers at 300 K", "program": "The DFT code and BoltzTraP2 26.3.1"}, "notes": ["A carrier's mass is the harmonic mean over directions.", "The distance to the next band is the least at one k-point, among the states within 0.1 eV of the edge.", "A density-of-states mass is that of one band with both spins which would hold as many carriers.", "The moments are held in their order, which a real crystal may have lost at 300 K. Another order, even of nearly the same energy, can halve or double a heavy mass.", "Values are capped at 50 mₑ. A heavier mass is only rough, and the interpolation's noise can make it far too light.", "These masses can depend strongly on the U, and with the same U two codes differed by a quarter in one of our tests. Real carriers in such a crystal may hop as small polarons, which are left out.", "Coordinates of k are in the reciprocal axes of the conventional cell.", "The remaining notes are on the crystal's structure and ground state.", "In our tests on five chlorides and bromides, the gap in r²SCAN with a U was up to 1.5 eV too narrow. We have tested no fluoride, whose gap may be several eV too narrow.", "r²SCAN+U can choose the wrong magnetic order, or give one to a crystal that really has none."], "caution": "Some of these results are doubtful; see the notes after them.", "structure": {"cell": {"a": 5.395, "c": 14.37}, "sites": [["Na", "3a", 0, 0, 0], ["Li", "3a", 0, 0, 0.4913], ["Mn", "3a", 0, 0, 0.2847], ["Mn", "3a", 0, 0, 0.7893], ["F", "9b", -0.0041, 0.3117, 0.8845], ["F", "9b", 0.0254, 0.7252, 0.3894]], "relaxed_in": "r²SCAN+U (U = 1.7 eV on Mn)", "starting_structure": "a calculated one from the Alexandria database"}, "values": {"electron_mass_mₑ": 0.58, "electron_density_of_states_mass_mₑ": 0.39, "effective_density_of_conduction_states_at_300_K_per_cm3": 6.1e+18, "conduction_bottom_at": "Γ", "distance_to_the_next_conduction_band_of_its_spin_eV": 1.6, "distance_to_the_conduction_bottom_of_the_other_spin_eV": 0.05, "hole_mass_mₑ": "over 50", "hole_masses_by_direction_mₑ": {"in the ab plane": "over 50", "along c": "over 50"}, "hole_density_of_states_mass_mₑ": 25, "effective_density_of_valence_states_at_300_K_per_cm3": 3.2e+21, "valence_top_at": "near k = (0, 0, 1)", "distance_to_the_next_valence_band_of_its_spin_eV": 0.0, "distance_to_the_valence_top_of_the_other_spin_eV": 0.13}, "ground_state": {"method": "r²SCAN+U", "program": "dft", "energy_above_hull_meV_per_atom": 22, "magnetic_order": "ferrimagnetic"}, "notes_on_the_results": {"notes": ["Holes, whose edge lies at a point near k = (0, 0, 1): 53 mₑ in the ab plane and 75 along c, with a harmonic mean of 58. Their density-of-states mass, that of one band with both spins which would hold as many carriers as all their valleys do, is 25.2 mₑ. At the edge's own wavevector, the next band of its spin lies 0.03 eV lower. Among the states within 0.1 eV of the edge, that vertical distance falls to zero. The other spin's edge lies about 0.13 eV lower.", "The remaining notes are on the crystal's structure and ground state.", "Its opposed Mn moments are equal, as in an antiferromagnet, and it counts as ferrimagnetic only because no symmetry relates their sites."], "on_the_method": {"known_error": "We have no test on magnets or on bands as narrow as its holes', whose masses depend strongly on the functional and the U, and whose real carriers often hop as small polarons."}}, "run_times": {"this_property": ["r²SCAN+U single point with band energies, 5 runs (10 atoms, 7×7×7 k-mesh, spin-polarised): from 15 s (bands at 74 k-points) to 40 s (bands at 320 k-points) on 16 vCPUs (Intel Xeon), summing to 1.9 min.", "r²SCAN+U single point with band energies (10 atoms, 7×7×7 k-mesh, bands at 1 k-point, spin-polarised): 37 s on 4 vCPUs (Intel Xeon).", "BoltzTraP2, band interpolation and Boltzmann transport (10 atoms, 6 bands, 218 irreducible k-points): 6 s on 4 vCPUs (AMD EPYC).", "Together these used 33 vCPU-minutes."]}}